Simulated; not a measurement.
{"material": "amorphous Si₁₆Se₇₃Te₁₁", "nominal_atomic_percent": {"Se": 73.0, "Si": 16.0, "Te": 11.0}, "how_its_cells_were_made": "A learned potential (a NEP) cooled 6 melts of about 100 atoms (starting temperature 1200 K) at 0.7 K/ps, under 0.3 GPa, and another, PET-MAD, annealed them. VASP, in r²SCAN+rVV10 without spin, then relaxed each glass's atoms and volume at 0 K. The melts were cooled under a load, which was chosen to bring six trial glasses near their measured densities. So fast a quench leaves more disorder than a real glass has, and the composition may really crystallise or unmix.", "cell": "Number 5 of 6. One cell's values scatter about the glass's.", "atoms_in_the_cell": {"Se": 73, "Si": 16, "Te": 11}, "structure": {"method": "A learned potential's quench, last relaxed in r²SCAN+rVV10 by our DFT code.", "cubic_cell_side_angstrom": 14.594, "positions_angstrom": {"Se": [[13.49, 11.44, 7.77], [12.59, 7.97, 5.42], [2.29, 7.65, 9.69], [1.78, 9.18, 6.48], [1.22, 6.23, 4.85], [7.28, 13.45, 9.44], [14.55, 8.8, 2.26], [3.8, 7.43, 0.2], [4.87, 10.68, 9.95], [7.44, 1.61, 1.95], [12.12, 10.21, 4.7], [0.56, 14.44, 7.11], [9.82, 5.83, 14.01], [5.68, 6.67, 13.59], [5.08, 7.23, 11.39], [8.31, 2.68, 13.36], [4.91, 1.8, 3.82], [11.73, 9.74, 12.74], [6.44, 5.19, 1.86], [1.55, 13.96, 0.06], [13.01, 5.54, 2.52], [1.14, 3.23, 8.52], [0.53, 8.3, 8.27], [2.46, 12.81, 3.79], [14.04, 5.13, 6.05], [8.17, 9.5, 11.4], [6.23, 1.45, 6.87], [5.0, 5.27, 3.7], [2.91, 2.18, 12.84], [13.89, 2.07, 3.72], [1.15, 4.92, 13.84], [3.39, 10.64, 3.13], [10.78, 8.6, 1.55], [7.73, 7.21, 5.98], [8.2, 8.83, 9.08], [14.35, 1.03, 0.14], [10.95, 4.09, 5.4], [9.93, 6.05, 11.58], [11.54, 14.28, 6.04], [12.4, 11.74, 1.35], [12.02, 4.28, 9.05], [5.22, 10.38, 13.45], [0.2, 2.79, 1.54], [7.65, 4.1, 10.55], [11.81, 13.55, 13.01], [11.02, 2.72, 1.42], [4.53, 1.98, 14.55], [3.36, 6.29, 8.07], [1.93, 11.85, 12.14], [6.22, 2.15, 10.58], [8.81, 12.92, 7.7], [12.06, 3.11, 12.69], [12.89, 11.77, 12.06], [9.33, 12.94, 3.12], [6.52, 5.48, 9.02], [13.78, 6.18, 11.21], [9.32, 1.95, 8.48], [0.91, 14.58, 10.86], [5.99, 12.77, 1.47], [5.92, 12.41, 5.24], [7.13, 9.77, 2.77], [4.74, 13.88, 12.13], [8.89, 11.3, 14.3], [0.29, 12.01, 4.27], [2.62, 11.29, 7.19], [9.6, 2.25, 4.73], [7.17, 5.03, 6.76], [10.18, 9.76, 8.28], [12.08, 14.51, 9.48], [2.62, 5.55, 0.96], [8.65, 5.25, 2.65], [11.79, 8.28, 9.16], [9.77, 13.93, 11.76]], "Si": [[10.27, 3.6, 14.04], [13.07, 13.67, 7.63], [10.35, 14.58, 7.97], [12.48, 9.78, 2.52], [7.98, 11.65, 1.78], [7.25, 1.07, 8.89], [0.67, 12.21, 6.53], [9.09, 2.97, 2.62], [11.88, 4.89, 11.27], [10.95, 10.41, 0.18], [2.49, 14.36, 12.5], [5.56, 11.37, 3.27], [5.9, 9.4, 11.52], [12.97, 4.08, 4.28], [4.13, 11.69, 11.89], [14.02, 7.18, 3.78]], "Te": [[3.59, 3.92, 8.87], [14.08, 6.92, 13.62], [4.22, 7.71, 3.93], [3.37, 0.71, 1.86], [3.95, 0.49, 7.52], [7.39, 14.35, 4.1], [5.61, 8.54, 6.24], [8.6, 0.17, 13.84], [10.44, 6.18, 8.44], [2.8, 1.61, 5.23], [0.44, 2.52, 10.83]]}}, "density": {"method": "The volume that VASP's r²SCAN+rVV10 gave after the learned potential's quench.", "known_error": "It was about 4% under the measured density in 32 chalcogenide glasses and films.", "g_per_cm3": 4.07}, "thermal_conductivity": {"method": "Calculated by the harmonic theory of Allen and Feldman, in r²SCAN+rVV10 without spin, by our plane-wave PAW DFT code. That relaxed the cell's atoms again at its volume, to 0.003 eV/Å, and found its force constants by perturbation theory, at 300 eV and Γ. They were interpolated to 4×4×4 wavevectors. The long-ranged forces of the Born charges are left out in this cell, where the filled and empty levels at that k-point, which may be a defect's, lie within 0.5 eV, and the levels there are smeared by 0.05 eV. A mode's diffusivity sums its couplings to the others by the heat flux, and we gave that sum's delta function a Gaussian's standard deviation of 0.39 meV, which is four spacings of the lower half of the modes. The modes have Bose–Einstein statistics, and the structure is frozen at every temperature. Anharmonicity, the long free paths of sound waves, any electrons' heat and a film's interfaces are left out.", "known_error": "It usually reads low, and it failed its check on changes. For about 35 chalcogenide glasses and films at room temperature, it gave a median of about 0.75 of the measured value, and 0.6 to 1.15 for eight in ten. Most bulk selenides read about 0.7, as did Ge₂Sb₂Te₅, the best-measured film, while one laboratory's films and two Te-rich glasses mostly read high. It followed the changes among bulk Ge–Ga–Se glasses, but among like tellurides it did worse than assuming none. Other temperatures are unchecked, and many such glasses soften or crystallise below 600 K.", "at_300_k_w_per_m_k": 0.128, "along_x_y_and_z_at_300_k_w_per_m_k": [0.143, 0.126, 0.114], "by_temperature_w_per_m_k": {"100 K": 0.118, "150 K": 0.123, "200 K": 0.126, "250 K": 0.127, "300 K": 0.128, "400 K": 0.128, "500 K": 0.129, "600 K": 0.129}}, "run_times": ["r²SCAN+rVV10 relaxation, perturbation theory and Allen–Feldman sums in our DFT code (100 atoms): 851 s on 16 vCPUs (AMD EPYC)."]}